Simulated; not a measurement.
{"formula": "Ba3P2Se8", "space_group": "P-3m1", "property": "orbital make-up of the electronic states", "method": {"name": "r²SCAN+rVV10, with Löwdin's projections of the states", "program": "our DFT code", "known_error": "In our tests on 61 crystals, our DFT code and VASP agreed within 0.05 eV on a centre and 1 point on a share nine times in ten, but another choice of orbitals often changes a share by 10 to 60% of itself, and typically moves a centre by 0.1 eV, or by 0.3 for an early metal's d and 0.7 for a metal's p."}, "notes": ["Our DFT code projects the states on free atoms' orbitals, made orthogonal by Löwdin's method, and our own script averages over energy, so counts and shares are approximate.", "A shell's centre is the mean energy of the middle 80% of its filled states, over all its element's atoms, and its marks are the means around their 10% and 90% points. Its count includes its share of the bonds, so a formally empty shell has one too.", "Energies are from the valence-band top, and states are counted down to −17 eV. A shell may have gaps between its marks, so its centre is a mean and needn't be a level. Weight in a distant band can pull a mark far out, and the centre too.", "The shares of the highest filled and the lowest empty state are means over any states that are degenerate with them. Those within 0.3 eV can differ, since a flatter band nearby can outweigh that state.", "The empty d shell of Ba is projected on for the shares, and not for the counts.", "The d shell of Ba is wide enough to take in part of the neighbours' states, so its weight in the filled states can be too high.", "These states are calculated without spin–orbit coupling, which would split Ba 5p and Se 4p."], "caution": "Some of these results are doubtful; see the notes after them.", "structure": {"cell": {"a": 6.94, "c": 9.024}, "sites": [["Ba", "1a", 0, 0, 0], ["Ba", "2d", "1/3", "2/3", 0.3751], ["P", "2d", "1/3", "2/3", 0.7847], ["Se", "2d", "1/3", "2/3", 0.0243], ["Se", "6i", 0.1648, 0.8352, 0.6893]], "relaxed_in": "r²SCAN+rVV10", "starting_structure": "a guess, made by putting other elements into another crystal's structure, and relaxing or resizing it with learned potentials"}, "values": {"filled_shells": {"Ba 5p": {"electrons_per_atom": 6.0, "centre_eV": -12.94, "lower_mark_eV": -13.5, "upper_mark_eV": -12.4}, "P 3p": {"electrons_per_atom": 2.9, "centre_eV": null, "lower_mark_eV": null, "upper_mark_eV": -4.3}, "Se 4p": {"electrons_per_atom": 4.8, "centre_eV": -2.24, "lower_mark_eV": -5.7, "upper_mark_eV": -0.7}}, "shares_within_0.3_eV_of_the_valence_band_top_percent": {"Se 4p": 96, "Ba 5d": 2, "the rest": 2}, "shares_within_0.3_eV_of_the_conduction_band_bottom_percent": {"Se 4p": 50, "Ba 5d": 5, "P 3p": 2, "the rest": 43}, "shares_of_the_highest_filled_state_percent": {"Se 4p": 99, "the rest": 1}, "shares_of_the_lowest_empty_state_percent": {"Se 4p": 50, "Ba 5d": 5, "P 3p": 1, "the rest": 45}}, "ground_state": {"method": "r²SCAN+rVV10", "program": "our DFT code", "energy_above_hull_meV_per_atom": 29, "magnetic_order": "none"}, "notes_on_the_results": {"notes": ["Part of P 3p lies far down, among the s bands, which pull its lower mark down to −13.2 eV, and can pull its centre too, which comes out at −6.91 eV, so neither is given as a value.", "The highest energy at which Ba 5p holds most of the states is −12.25 eV, with no empty range between that and the next filled states.", "The rest of the states lies in shells that aren't named, such as most elements' outer s, or in no orbital, as between the atoms. At the conduction-band bottom it is so large that the named shells are a poor description. Most metals' empty p shells aren't projected on, so their neighbours' counts and shares take in part of that weight.", "The remaining notes are on the crystal's structure and ground state.", "Another structure of this formula, one from the Materials Project in space group P2_1/c, lies 22 meV per atom below the crystal.", "At its size, the gap in r²SCAN+rVV10 is typically 20 to 40% too narrow, by our tests, and can be under half the real one."]}, "run_times": {"this_property": ["Our DFT code, r²SCAN+rVV10 single point with density of states, 2 runs (13 atoms, 100 k-points, 486-point k-mesh for the density of states): 24 s each on 16 vCPUs (AMD EPYC).", "Of these, the runs added for the analysis of the shells (methods run: r²SCAN+rVV10) used 6.4 vCPU-minutes.", "Of these, the runs added for the analysis of the band edges (methods run: r²SCAN+rVV10) used 6.4 vCPU-minutes.", "A calculation may also rest on runs that weren't added for it."]}}